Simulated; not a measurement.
{"property": "hyperfine couplings of a paramagnetic defect, as ESR and ENDOR would see them", "host": "hafnon, HfSiO₄", "formula": "HfSiO4", "defect": "P on a site of Si next to Y on a site of Hf", "symbol": "P_Si–Y_Hf", "charge": 1, "spin_S": "1/2", "method": "Every coupling is calculated by DFT, and not measured, in the plane-wave PAW program VASP 6.6.1 (a patched build), with the tensors as in Szász, Hornos, Marsman and Gali (Phys. Rev. B 88, 075202). Each is under its method's name: the screened hybrid HSE06; DD-PBE0, an unscreened hybrid with a share of 1/ε∞ = 0.269 of exact exchange (with ε∞ from r²SCAN in our DFT code); the meta-GGA r²SCAN; or the GGA PBEsol. With less exact exchange a trapped carrier tends to spread further. The cell has 180 sites, on r²SCAN's lattice from our DFT code, with the Γ point alone, a cutoff of 400 eV and the PAW files Hf_sv, O, P_GW, Si_GW and Y_sv. The starting structure and the spin came from an earlier search over sites, shapes and spins, in r²SCAN and HSE06 in our DFT code. HSE06 relaxed it at that spin, aiming at forces under 0.05 eV/Å. Each method was then made self-consistent at that one structure and spin, from HSE06's orbitals. The contact term includes VASP's perturbative term for the core's polarisation at O, which VASP finds with a GGA's potential in every method. It leaves out the frozen core's polarisation at Hf, P, Si and Y. No quadrupole coupling is given for Hf, as the field gradient there depends too much on the PAW file or on spin–orbit coupling. The calculation is scalar-relativistic, with no spin–orbit coupling, and so has no g shift and no orbital term. It has no vibrations either. Nuclear spins, moments and abundances are from EasySpin's table, after Stone (IAEA INDC(NDS)-0658 and 0650).", "lab_check": "For nuclei other than transition-metal guests' own, the method passed its check against 73 measured couplings of 45 centres: HSE06's median error in a coupling's size was 7%, with 65 within 30%. DD-PBE0's was 7%, r²SCAN's 10% and PBEsol's 19%. HSE06's median error in 16 measured quadrupole couplings' sizes was 8%, and 58 of 71 centres had the point group of their source's model. Signs weren't checked, and many of the measured values were read from abstracts or from others' tables. Another 8 measured centres have no finished calculation.", "known_error": "In tests in HSE06 on a few centres, the largest coupling of the atom with the most spin changed by up to 7% in a cell twice as large (5 centres, in SiC, AlN, Si₃N₄ and HfO₂), by up to 3% with a higher cutoff and finer grids (9 centres), and by under 1% when relaxed further (10). In the first two of those tests, weaker couplings changed by up to 11% and 6%. All of those were at the Γ point. For five more centres in smaller cells of InGaZnO₄, In₂O₃ and ZnO, three of them at a mean-value point, the higher cutoff and finer grids changed none by over 4%. In narrower gaps the spin reaches further, and the errors are larger: for Se⁺ in Si, in PBEsol, 512 sites on a mesh changed the nearest Si's coupling by about 20%, and a weaker one by over a factor of two. Each PAW file was tested on a few small radicals or free ions, against all-electron X2C in PySCF in the same functional, with the coupling's operator by our own code. Each isotope below has VASP's error in a for the worst test with s-like spin, and for the worst with pure p or d spin, whose a comes from polarisation alone, where there was such a test. Those errors are percentages of the all-electron HSE06 value, and a positive one lies on the side away from zero. With p or d spin, much of r²SCAN's and PBEsol's difference from HSE06 in a is this error in the core's treatment, so b and the atoms' spins compare the functionals more fairly. The field gradients weren't tested in that way. Quadrupole couplings of B, Zn, Ga, Ge and In may be somewhat off. Searching 61 defects again, with three times the random moves, found a lower state at 7 of their 183 stable charges (4%).", "definitions": "Couplings are for H = S·A·I, with the state's whole spin S, and include the sign of the isotope's magnetic moment. The isotropic part a is the contact term. The axial part b is half of the dipolar principal value of largest size, so an axial tensor has a + 2b along its axis and a − b across it. At g = 2, 28.0 MHz splits a line by 1 mT. Vzz is the electric field gradient's principal value of largest size, and η is |Vxx − Vyy|/|Vzz|. In the methods other than HSE06, b and Vzz are from the principal values whose axes lie nearest to HSE06's. An atom's spin is the net spin, in electrons, of all the space that is nearer to it than to any other atom, so a vacancy's is shared among its neighbours. The parts by angular momentum are those within its PAW sphere, which misses much of a diffuse orbital and can take in some of a neighbour's. Places are in Å from the defect's middle. They and the axes are in the Cartesian frame of the primitive cell below. A small v is a vacancy.", "structure_in_HSE06": {"in_words": "One Y lies on an 8-fold site of Hf, with 8 O at 2.19 to 2.48 Å. One P lies on a 4-fold site of Si, with 4 O at 1.53 to 1.54 Å. Those two atoms are 3.00 Å apart.", "atoms_as_element_x_y_z_spin": ["Y 0.00 0.02 -1.50 0.00", "P 0.00 -0.02 1.50 0.00", "O -1.20 -0.02 0.55 0.00", "O 1.20 -0.02 0.55 0.00", "O 0.00 1.16 2.49 0.00", "O 0.00 -1.20 2.49 0.00", "O 0.00 2.18 -1.12 0.00", "O -2.17 -0.05 -1.90 0.02", "O 2.17 -0.04 -1.90 0.02", "O 0.00 -2.20 -1.18 0.00", "O 0.00 1.25 -3.50 0.03", "O 0.00 -1.27 -3.63 0.71"]}, "spin_on_all_atoms_by_element": {"HSE06": {"Hf": -0.02, "O": 1.04, "P": 0.0, "Si": -0.02, "Y": -0.01}, "DD-PBE0": {"Hf": -0.01, "O": 1.04, "P": 0.0, "Si": -0.02, "Y": -0.01}, "r²SCAN": {"Hf": -0.03, "O": 1.05, "P": 0.0, "Si": -0.03, "Y": 0.0}, "PBEsol": {"Hf": -0.02, "O": 1.04, "P": 0.0, "Si": -0.02, "Y": 0.0}}, "isotopes": {"⁸⁹Y": {"I": "1/2", "γ/2π_MHz/T": -2.095, "natural_abundance_percent": 100.0, "tests_on_radicals": {"with pure d spin": "none", "with s-like spin": {"all_electron_a_in_HSE06_MHz": -782, "VASP's_error_percent": {"HSE06": 3, "r²SCAN": 4, "PBEsol": 3}}, "VASP's_error_in_b_in_HSE06_percent": 8}}, "³¹P": {"I": "1/2", "γ/2π_MHz/T": 17.251, "natural_abundance_percent": 100.0, "tests_on_radicals": {"with s-like spin": {"all_electron_a_in_HSE06_MHz": 1159, "VASP's_error_percent": {"HSE06": 2, "r²SCAN": -4, "PBEsol": 3}}, "with pure p spin": {"all_electron_a_in_HSE06_MHz": 131, "VASP's_error_percent": {"HSE06": 14, "r²SCAN": -21, "PBEsol": 31}}, "VASP's_error_in_b_in_HSE06_percent": -1}}, "¹⁷O": {"I": "5/2", "γ/2π_MHz/T": -5.774, "Q_barn": -0.0256, "natural_abundance_percent": 0.038, "tests_on_radicals": {"with s-like spin": {"all_electron_a_in_HSE06_MHz": -275, "VASP's_error_percent": {"HSE06": 3, "r²SCAN": 15, "PBEsol": 6}}, "with pure p spin": {"all_electron_a_in_HSE06_MHz": -58.8, "VASP's_error_percent": {"HSE06": 5, "r²SCAN": 69, "PBEsol": 19}}, "VASP's_error_in_b_in_HSE06_percent": 2}}, "²⁹Si": {"I": "1/2", "γ/2π_MHz/T": -8.465, "natural_abundance_percent": 4.6832, "tests_on_radicals": {"with s-like spin": {"all_electron_a_in_HSE06_MHz": -416, "VASP's_error_percent": {"HSE06": 1, "r²SCAN": -5, "PBEsol": 2}}, "with pure p spin": {"all_electron_a_in_HSE06_MHz": -145, "VASP's_error_percent": {"HSE06": 3, "r²SCAN": -15, "PBEsol": 8}}, "VASP's_error_in_b_in_HSE06_percent": -1}}, "¹⁷⁷Hf": {"I": "7/2", "γ/2π_MHz/T": 1.728, "Q_barn": 3.37, "natural_abundance_percent": 18.6, "tests_on_radicals": {"with pure d spin": "none", "with s-like spin": {"all_electron_a_in_HSE06_MHz": 511, "VASP's_error_percent": {"HSE06": 10, "r²SCAN": 10, "PBEsol": 12}}, "VASP's_error_in_b_in_HSE06_percent": -7}}}, "about_the_shells": "No symmetry was imposed on the runs. The approximate point group has those of the crystal's operations that keep the nearby atoms within 0.07 Å (0.2 Å in a flexible network, if its bonds match), and the main spins and their couplings within 15%, in HSE06 or on a mesh if one was run. Spins and tensors are averaged over it, since the supercell and its k-point often have less symmetry than the defect. Where they split like nuclei by more than that, the group found is too low. A shell is the nuclei of one element that lie about as far from the defect's middle and whose principal values match within about 5% of the largest, by symmetry or by chance. Its values are their mean, and its place, neighbours and axis are those of one of them. Only the defect's own atoms, those with the most spin and the most strongly coupled are given, and none that lies nearly as close to the defect's image in the next cell. The values are for one frozen structure, whose spin can be gathered on fewer atoms than ESR finds. A real centre that hops or tunnels between like distortions shows their average, and one on another of the host's sites may differ.", "approximate_point_group": "Cs", "shells": [{"nucleus": "⁸⁹Y", "count": 1, "role": "the defect's own", "place_Å": "0.00 0.02 -1.50", "from_the_nearest_atom_with_the_most_spin_Å": 2.48, "neighbours": "8 O at 2.19 to 2.48 Å", "spin_on_each_atom": {"HSE06": -0.005, "DD-PBE0": -0.005, "r²SCAN": -0.004, "PBEsol": -0.003}, "spin_in_its_sphere_in_HSE06": {"s": -0.001, "p": -0.002, "d": -0.006}, "isotropic_a_MHz": {"HSE06": 2.53, "DD-PBE0": 2.58, "r²SCAN": 2.15, "PBEsol": 1.67}, "axial_b_MHz": {"HSE06": 0.04, "DD-PBE0": 0.04, "r²SCAN": 0.07, "PBEsol": 0.03}, "principal_values_in_HSE06_MHz": [2.62, 2.51, 2.47]}, {"nucleus": "³¹P", "count": 1, "role": "the defect's own", "place_Å": "0.00 -0.02 1.50", "from_the_nearest_atom_with_the_most_spin_Å": 5.28, "neighbours": "4 O at 1.53 to 1.54 Å", "spin_on_each_atom": {"HSE06": 0.0, "DD-PBE0": 0.0, "r²SCAN": 0.0, "PBEsol": 0.0}, "isotropic_a_MHz": {"HSE06": -0.02, "DD-PBE0": -0.03, "r²SCAN": -0.18, "PBEsol": -0.25}, "axial_b_MHz": {"HSE06": 0.16, "DD-PBE0": 0.16, "r²SCAN": 0.11, "PBEsol": 0.09}, "principal_values_in_HSE06_MHz": [0.3, -0.18, -0.17], "axis_of_b_in_HSE06": "0.00 0.27 0.96"}, {"nucleus": "¹⁷O", "count": 1, "role": "the one with the most spin in HSE06", "place_Å": "0.00 -1.27 -3.63", "neighbours": "1 Si at 1.69 Å, 1 Hf at 2.25 Å and 1 Y at 2.48 Å", "spin_on_each_atom": {"HSE06": 0.715, "DD-PBE0": 0.749, "r²SCAN": 0.437, "PBEsol": 0.326}, "spin_in_its_sphere_in_HSE06": {"s": 0.011, "p": 0.579}, "isotropic_a_MHz": {"HSE06": -44.8, "DD-PBE0": -46.9, "r²SCAN": -50.9, "PBEsol": -12.4}, "core's_part_of_a_in_HSE06_MHz": 91.6, "axial_b_MHz": {"HSE06": -109, "DD-PBE0": -114, "r²SCAN": -66.9, "PBEsol": -47.9}, "principal_values_in_HSE06_MHz": [-263, 64.6, 63.9], "axis_of_b_in_HSE06": "1.00 0.00 0.00", "quadrupole_coupling_eQVzz/h_MHz": {"HSE06": -11.9, "DD-PBE0": -12.7, "r²SCAN": -6.17, "PBEsol": -3.67}, "η_in_HSE06": 0.62}, {"nucleus": "²⁹Si", "count": 1, "place_Å": "0.00 0.11 -4.60", "from_the_nearest_atom_with_the_most_spin_Å": 1.69, "neighbours": "4 O at 1.59 to 1.69 Å", "spin_on_each_atom": {"HSE06": -0.015, "DD-PBE0": -0.015, "r²SCAN": -0.013, "PBEsol": -0.007}, "spin_in_its_sphere_in_HSE06": {"s": -0.003, "p": -0.01, "d": -0.004}, "isotropic_a_MHz": {"HSE06": 27.5, "DD-PBE0": 27.9, "r²SCAN": 22.1, "PBEsol": 15.6}, "axial_b_MHz": {"HSE06": 1.05, "DD-PBE0": 1.08, "r²SCAN": 0.58, "PBEsol": 0.34}, "principal_values_in_HSE06_MHz": [29.6, 27.4, 25.5]}, {"nucleus": "¹⁷O", "count": 2, "place_Å": "1.23 0.01 -5.61", "from_the_nearest_atom_with_the_most_spin_Å": 2.67, "neighbours": "1 Si at 1.60 Å and 2 Hf at 2.13 to 2.29 Å", "spin_on_each_atom": {"HSE06": 0.055, "DD-PBE0": 0.051, "r²SCAN": 0.058, "PBEsol": 0.054}, "spin_in_its_sphere_in_HSE06": {"s": 0.001, "p": 0.05}, "isotropic_a_MHz": {"HSE06": -3.06, "DD-PBE0": -3.02, "r²SCAN": -5.52, "PBEsol": -1.37}, "core's_part_of_a_in_HSE06_MHz": 8.14, "axial_b_MHz": {"HSE06": -9.9, "DD-PBE0": -9.33, "r²SCAN": -9.92, "PBEsol": -8.58}, "principal_values_in_HSE06_MHz": [-22.9, 6.96, 6.71], "axis_of_b_in_HSE06": "-0.01 0.82 -0.57", "quadrupole_coupling_eQVzz/h_MHz": {"HSE06": 2.44, "DD-PBE0": 2.5, "r²SCAN": 1.87, "PBEsol": 1.79}, "η_in_HSE06": 0.96}, {"nucleus": "¹⁷O", "count": 2, "place_Å": "-1.21 -3.32 -4.91", "from_the_nearest_atom_with_the_most_spin_Å": 2.7, "neighbours": "1 Si at 1.63 Å and 2 Hf at 2.13 to 2.26 Å", "spin_on_each_atom": {"HSE06": 0.042, "DD-PBE0": 0.037, "r²SCAN": 0.052, "PBEsol": 0.048}, "spin_in_its_sphere_in_HSE06": {"s": 0.001, "p": 0.037}, "isotropic_a_MHz": {"HSE06": -5.19, "DD-PBE0": -5.15, "r²SCAN": -6.76, "PBEsol": -2.65}, "core's_part_of_a_in_HSE06_MHz": 6.14, "axial_b_MHz": {"HSE06": -7.53, "DD-PBE0": -6.84, "r²SCAN": -8.73, "PBEsol": -7.71}, "principal_values_in_HSE06_MHz": [-20.3, 2.46, 2.22], "axis_of_b_in_HSE06": "0.27 0.88 0.39", "quadrupole_coupling_eQVzz/h_MHz": {"HSE06": -2.52, "DD-PBE0": -2.55, "r²SCAN": -2.36, "PBEsol": -2.35}, "η_in_HSE06": 0.76}, {"nucleus": "¹⁷⁷Hf", "count": 1, "place_Å": "0.00 -3.43 -3.00", "from_the_nearest_atom_with_the_most_spin_Å": 2.25, "neighbours": "8 O at 2.05 to 2.27 Å", "spin_on_each_atom": {"HSE06": -0.009, "DD-PBE0": -0.009, "r²SCAN": -0.008, "PBEsol": -0.005}, "spin_in_its_sphere_in_HSE06": {"p": -0.001, "d": -0.009}, "isotropic_a_MHz": {"HSE06": -11.0, "DD-PBE0": -11.2, "r²SCAN": -8.45, "PBEsol": -6.28}, "axial_b_MHz": {"HSE06": -0.55, "DD-PBE0": -0.59, "r²SCAN": -0.37, "PBEsol": -0.23}, "principal_values_in_HSE06_MHz": [-12.1, -10.7, -10.2], "axis_of_b_in_HSE06": "0.00 0.95 -0.31"}, {"nucleus": "¹⁷O", "count": 1, "place_Å": "0.00 1.25 -3.50", "from_the_nearest_atom_with_the_most_spin_Å": 2.52, "neighbours": "1 Si at 1.59 Å, 1 Hf at 2.12 Å and 1 Y at 2.35 Å", "spin_on_each_atom": {"HSE06": 0.029, "DD-PBE0": 0.027, "r²SCAN": 0.039, "PBEsol": 0.04}, "spin_in_its_sphere_in_HSE06": {"p": 0.026}, "isotropic_a_MHz": {"HSE06": -1.22, "DD-PBE0": -1.18, "r²SCAN": -3.29, "PBEsol": -0.65}, "core's_part_of_a_in_HSE06_MHz": 4.28, "axial_b_MHz": {"HSE06": -5.16, "DD-PBE0": -4.76, "r²SCAN": -6.54, "PBEsol": -6.29}, "principal_values_in_HSE06_MHz": [-11.5, 4.2, 3.69], "axis_of_b_in_HSE06": "1.00 0.00 0.00", "quadrupole_coupling_eQVzz/h_MHz": {"HSE06": -3.06, "DD-PBE0": -3.1, "r²SCAN": -2.7, "PBEsol": -2.57}, "η_in_HSE06": 0.01}], "agreement_between_methods": {"about": "Each is against HSE06. The overlap is 1 − Σ|s − s′|/Σ(|s| + |s′|) over all atoms, and is 1 where their spins are the same. The counts and the mean are over the shells above that have a principal value of 5 MHz or more in HSE06, and the mean is of the changes' sizes, in the principal value whose axis lies nearest to that of HSE06's largest. DD-PBE0 has nearly HSE06's share of exact exchange in this host, so their agreement is little test.", "DD-PBE0": {"overlap_of_the_atoms'_spins": 0.96, "shells_with_the_same_sign_of_a": "6 of 6", "same_strongest_shell": true, "mean_change_in_the_largest_principal_value_percent": 5}, "r²SCAN": {"overlap_of_the_atoms'_spins": 0.73, "shells_with_the_same_sign_of_a": "6 of 6", "same_strongest_shell": true, "mean_change_in_the_largest_principal_value_percent": 25}, "PBEsol": {"overlap_of_the_atoms'_spins": 0.62, "shells_with_the_same_sign_of_a": "6 of 6", "same_strongest_shell": true, "mean_change_in_the_largest_principal_value_percent": 32}}, "host_crystal": {"space_group": "I4_1/amd", "primitive_cell_Å": ["3.2906 3.2906 2.9854", "-3.2906 -3.2906 2.9854", "3.2906 -3.2906 -2.9854"], "supercell_matrix": [[3, 1, 1], [-1, 0, 2], [-2, -3, -2]], "nearest_image_Å": 13.7}, "run_times": ["a rough start in PBEsol or PBEsol+U, an HSE06 relaxation, and the couplings in HSE06 and then in the three other methods, in VASP (180 atoms): 13,624 s on 16 vCPUs (AMD EPYC)."]}